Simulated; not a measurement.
{"formula": "BaSn(AsO4)2", "space_group": "P-3", "property": "infrared spectrum", "method": {"name": "r²SCAN, from the harmonic vibrations at Γ and the Born charges", "program": "dft", "known_error": "In our tests of r²SCAN on 200 measured infrared and Raman lines of 41 crystals, half of the frequencies were within 1.6% and nine in ten within 7%, soft ones worst, but no intensity was compared with a measurement."}, "notes": ["By symmetry, the optical modes are 5Ag + 5Eg, seen in Raman spectra alone; and 6Au + 6Eu, seen in infrared spectra alone.", "Only a few kinds of bond are examined in naming a mode's motion, so it may also stretch others.", "The lines are at their harmonic, transverse frequencies. Stability away from Γ wasn't calculated. Intensities are areas, averaged over directions and for a mole of the formula as it's written. A relative one has the largest as 100, and is null where symmetry forbids the line. Brackets give the direction of the field that is absorbed. Only the main shares of the kinetic energy are given.", "The values leave out spin–orbit coupling.", "The remaining notes are on the crystal's structure and ground state.", "The gap in r²SCAN is typically 20 to 30% too narrow, by our tests."], "caution": "The crystal's structure or ground state is in some doubt; see the notes after the results.", "values": {"infrared_active_lines": 12, "strongest_line_cm-1": 830, "its_intensity_km_per_mol": 2781, "total_intensity_km_per_mol": 6819, "highest_polar_longitudinal_frequency_cm-1": 925, "lines": [{"frequency_cm-1": 66, "symmetry": "Eu (⊥ c)", "relative_intensity": 5, "raman_active": false, "kinetic_energy": "Ba 72%"}, {"frequency_cm-1": 91, "symmetry": "Au (∥ c)", "relative_intensity": 6, "raman_active": false, "kinetic_energy": "Ba 70%, O 17%"}, {"frequency_cm-1": 103, "symmetry": "Eg", "relative_intensity": null, "raman_active": true, "kinetic_energy": "O 72%, As 28%", "motion": "shifts AsO₄ groups"}, {"frequency_cm-1": 120, "symmetry": "Eu (⊥ c)", "relative_intensity": 3, "raman_active": false, "kinetic_energy": "O 91%", "motion": "turns AsO₄ groups"}, {"frequency_cm-1": 158, "symmetry": "Ag", "relative_intensity": null, "raman_active": true, "kinetic_energy": "As 59%, O 41%", "motion": "shifts AsO₄ groups"}, {"frequency_cm-1": 209, "symmetry": "Eg", "relative_intensity": null, "raman_active": true, "kinetic_energy": "O 74%, As 26%"}, {"frequency_cm-1": 220, "symmetry": "Eu (⊥ c)", "relative_intensity": 21, "raman_active": false, "kinetic_energy": "Sn 47%, O 42%"}, {"frequency_cm-1": 222, "symmetry": "Au (∥ c)", "relative_intensity": 3, "raman_active": false, "kinetic_energy": "O 49%, Sn 42%"}, {"frequency_cm-1": 315, "symmetry": "Eu (⊥ c)", "relative_intensity": 15, "raman_active": false, "kinetic_energy": "O 78%, As 18%", "motion": "bends AsO₄ groups"}, {"frequency_cm-1": 318, "symmetry": "Au (∥ c)", "relative_intensity": 5, "raman_active": false, "kinetic_energy": "O 54%, As 36%", "motion": "bends AsO₄ groups"}, {"frequency_cm-1": 332, "symmetry": "Ag", "relative_intensity": null, "raman_active": true, "kinetic_energy": "O 85%", "motion": "turns AsO₄ groups"}, {"frequency_cm-1": 339, "symmetry": "Eg", "relative_intensity": null, "raman_active": true, "kinetic_energy": "O 87%", "motion": "bends AsO₄ groups"}, {"frequency_cm-1": 414, "symmetry": "Ag", "relative_intensity": null, "raman_active": true, "kinetic_energy": "O 95%", "motion": "bends AsO₄ groups"}, {"frequency_cm-1": 417, "symmetry": "Au (∥ c)", "relative_intensity": 15, "raman_active": false, "kinetic_energy": "O 77%, Sn 22%"}, {"frequency_cm-1": 464, "symmetry": "Eg", "relative_intensity": null, "raman_active": true, "kinetic_energy": "O 81%, As 19%", "motion": "bends AsO₄ groups"}, {"frequency_cm-1": 473, "symmetry": "Eu (⊥ c)", "relative_intensity": 27, "raman_active": false, "kinetic_energy": "O 68%, As 22%", "motion": "bends AsO₄ groups"}, {"frequency_cm-1": 798, "symmetry": "Eg", "relative_intensity": null, "raman_active": true, "kinetic_energy": "O 86%", "motion": "stretches As–O antisymmetrically"}, {"frequency_cm-1": 830, "symmetry": "Eu (⊥ c)", "relative_intensity": 100, "raman_active": false, "kinetic_energy": "O 87%", "motion": "stretches As–O antisymmetrically"}, {"frequency_cm-1": 853, "symmetry": "Au (∥ c)", "relative_intensity": 45, "raman_active": false, "kinetic_energy": "O 82%, As 17%", "motion": "stretches As–O antisymmetrically"}, {"frequency_cm-1": 885, "symmetry": "Ag", "relative_intensity": null, "raman_active": true, "kinetic_energy": "O 96%", "motion": "stretches As–O"}, {"frequency_cm-1": 886, "symmetry": "Au (∥ c)", "relative_intensity": 0, "raman_active": false, "kinetic_energy": "O 96%", "motion": "stretches As–O symmetrically"}, {"frequency_cm-1": 920, "symmetry": "Ag", "relative_intensity": null, "raman_active": true, "kinetic_energy": "O 83%, As 17%", "motion": "stretches As–O antisymmetrically"}]}, "structure": {"cell": {"a": 5.073, "c": 7.927}, "sites": [["Ba", "1a", 0, 0, 0], ["Sn", "1b", 0, 0, 0.5], ["As", "2d", "1/3", "2/3", 0.274], ["O", "2d", "1/3", "2/3", 0.0647], ["O", "6g", 0.0359, 0.3307, 0.3392]], "relaxed_in": "r²SCAN", "starting_structure": "a calculated one from the Alexandria database"}, "ground_state": {"method": "r²SCAN", "program": "dft", "energy_above_hull_meV_per_atom": 14, "magnetic_order": "none"}, "notes_on_the_results": {"notes": ["The Born charges, as means over directions and each element's atoms, are 2.69 for Ba, 4.34 for Sn, 3.50 for As and −1.76 for O. A line's dipole needn't follow from the mean Born charges, since their principal values run from −2.91 to −1.19 for O.", "The remaining notes are on the crystal's structure and ground state.", "The crystal lies 14 meV per atom above another structure of this formula, one from OQMD in space group C2/m."]}, "run_times": {"this_property": ["r²SCAN DFPT Γ-point phonons, permittivity and Born charges with their ground state (12 atoms, 75 k-points, further k-points of its own for the field's response): 24 s on 16 vCPUs (Intel Xeon)."]}}